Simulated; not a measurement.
{"formula": "SrCuScS3", "space_group": "Cmcm", "property": "electric field gradients and quadrupole couplings", "method": {"name": "r²SCAN", "program": "dft", "known_error": "In our tests on 74 crystals, 83 quadrupole couplings of various elements lay typically 10% from the measured ones, and within 25% four times in five, though small ones can be far off."}, "notes": ["The gradients are for atoms at rest. Vzz is the tensor's principal value of largest size. A coupling is the size of eQVzz/h, for the isotope's tabulated quadrupole moment Q (Stone, IAEA, INDC(NDS)-0833, 2021). A site's number counts its element's sites in the structure's order.", "The remaining notes are on the crystal's structure and ground state.", "r²SCAN puts Cu's and Ag's filled d levels too high, so such a compound's gap is typically 0.6 to 1.1 eV too narrow, and can close."], "caution": "Some of these results are doubtful; see the notes after them.", "structure": {"cell": {"a": 3.827, "b": 12.906, "c": 9.744}, "sites": [["Sr", "4c", 0, 0.2522, 0.25], ["Cu", "4c", 0, 0.5292, 0.25], ["Sc", "4a", 0, 0, 0], ["S", "4c", 0, 0.9275, 0.25], ["S", "8f", 0, 0.3679, 0.5587]], "relaxed_in": "r²SCAN", "starting_structure": "a calculated one, made by putting other elements into a structure from the Materials Project or the Crystallography Open Database and relaxing it with the learned potential PET-OMat"}, "values": {"sites": {"Sr": {"Vzz_1e21_V_per_m2": 1.55, "asymmetry": 0.07, "isotope": "87Sr", "quadrupole_coupling_size_MHz": 11.4, "highest_NQR_line_MHz": 1.9}, "Cu": {"Vzz_1e21_V_per_m2": 0.88, "asymmetry": 0.82, "Vzz_axis": "along a", "isotope": "63Cu", "quadrupole_coupling_size_MHz": 4.7, "highest_NQR_line_MHz": 2.6}, "Sc": {"Vzz_1e21_V_per_m2": 0.76, "asymmetry": 0.12, "isotope": "45Sc", "quadrupole_coupling_size_MHz": 4.06, "highest_NQR_line_MHz": 0.868}, "S1": {"Vzz_1e21_V_per_m2": -2.4, "asymmetry": 0.96, "isotope": "33S", "quadrupole_coupling_size_MHz": 4.02, "highest_NQR_line_MHz": 2.3}, "S2": {"Vzz_1e21_V_per_m2": 3.12, "asymmetry": 0.3, "isotope": "33S", "quadrupole_coupling_size_MHz": 5.23, "highest_NQR_line_MHz": 2.66}}}, "ground_state": {"method": "r²SCAN", "program": "dft", "energy_above_hull_meV_per_atom": 0, "magnetic_order": "none"}, "notes_on_the_results": {"notes": ["By Löwdin's projections, Cu's d orbitals hold 9.75 electrons, and dxy + dx²−y² − (dxz + dyz)/2 − dz² is −0.01, with z along the axis of Vzz. These counts move charge from anions to cations, so they compare only between sites with like neighbours, and to about 0.03 electron. A positive imbalance makes Vzz more positive, but uneven p orbitals, which aren't counted, often outweigh it.", "Where the asymmetry is near 1, Vzz's sign and axis say little."]}, "run_times": {"this_property": ["r²SCAN single point with electric field gradients (12 atoms, 160 k-points): 22 s on 4 vCPUs (AMD EPYC).", "r²SCAN single point (12 atoms, 160 k-points): 26 s on 4 vCPUs (AMD EPYC).", "Together these used 3.2 vCPU-minutes."]}}